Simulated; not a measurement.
{"material": "Pt₃Sn on InP(001)", "family": "metallic compounds on III–V and II–VI semiconductors", "design": {"semiconductor": "InP", "face": "(001)", "contact": "Pt3Sn"}, "name": "Pt₃Sn on InP(001)", "semiconductor": "InP", "semiconductor_face": "(001)", "contact": "Pt3Sn", "contact_structure": "relaxed from COD 1523555", "contact_space_group": "Pm-3m", "spin": "none, so any magnetic order is left out", "terminating_element": null, "segregated_element": null, "method": "Periodic cells of alternating semiconductor and contact, each with two interfaces and its own orientation of the contact, which takes the strain. The learned potential PET-MAD chose each cell's endings and arrangement. Our DFT code then relaxed all but the semiconductor's middle in r²SCAN (PAW, 480 eV). A barrier joins r²SCAN's Fermi level to the bulk's HSE06 band edges through the electrostatic potential in that middle, with spin–orbit coupling in the valence edge. It and the interface energy are means of the cell's two interfaces. The interface energy is against the bulk semiconductor and the strained contact, whose strain energy is the learned potential's, at the chemical potentials given, and against the pure element for any added atoms. A relaxation has settled once its forces are under 0.12 eV/Å and the next step promises under 0.03 eV, or once they are under 0.35 eV/Å and two steps have gained under 0.03 eV.", "check_against_measurements": {"summary": "This method failed its comparison with measurements on such contacts. Against 47 published barriers of cleanly laid contacts on III–V crystals, nearly all pure metals and two on an antimony-covered face, it was 0.30 eV off (root mean square), and 0.19 eV too low on average. The difference between two contacts on one crystal was 0.22 eV off, which is worse than the 0.17 eV of predicting none, though the difference between two semiconductors under one metal did beat that. These compounds, the ordered alloys and interface energies are unchecked. So these values are this method's, and aren't known to be a real contact's.", "properties": {}}, "notes": ["every interface is clean and at 0 K; the search lets the outer 3 to 4 Å of each crystal mix, which for a reactive metal can take up most or all of the contact, as that may be only 11 Å thick", "the search is short and can miss the lowest arrangement, and the barriers have no image lowering or band bending", "the k-mesh is shifted to leave out the zone's centre, so states at a band's very edge aren't sampled; a negative barrier means that the Fermi level lies in the band, and its size is rough", "VASP supplied the band edges' small steps from the k-mesh to the true extrema, and the spin–orbit shift"], "caution": "Some of these results are doubtful; see the notes after them.", "electron_barrier_eV": 0.44, "hole_barrier_eV": 0.9, "hse06_band_gap_eV": 1.34, "interface_energy_J_per_m2": 0.1, "values_are": "means over the cells", "cells_without_a_result": 0, "barrier_standard_error_eV": 0.14, "barrier_standard_error_is": "from these cells' scatter", "chemical_potentials_against_the_elements_eV": {"In": -0.38, "P": -0.38, "Pt": -0.28, "Sn": -0.85}, "cells": [{"contact_face": "(100)", "contact_strains_percent": [3.7, 3.7], "area_angstrom2": 69.7, "formula": "In32P36Pt43Sn12", "electron_barrier_eV": 0.25, "hole_barrier_eV": 1.09, "interface_energy_J_per_m2": -0.12, "k_mesh": [4, 4, 1], "largest_force_eV_per_angstrom": 0.083, "relaxation_settled": true, "thickest_mixed_layer_angstrom": 1.0, "contact_atoms": 55, "contact_atoms_over_3.6_angstrom_from_the_semiconductors": 28, "structure_from_the_learned_potential": {"lattice_angstrom": [[8.349, 0.0, 0.0], [0.0, 8.349, 0.0], [-2.374, -2.345, 38.295]], "species": ["Sn", "Sn", "Sn", "Sn", "Pt", "Pt", "Pt", "Pt", "Pt", "Pt", "P", "P", "P", "P", "Pt", "Pt", "Pt", "Pt", "Pt", "In", "In", "In", "In", "P", "P", "P", "P", "In", "In", "In", "In", "P", "P", "P", "P", "In", "In", "In", "In", "P", "P", "P", "P", "In", "In", "In", "In", "P", "P", "P", "P", "In", "In", "In", "In", "P", "P", "P", "P", "In", "In", "In", "In", "P", "P", "P", "P", "In", "In", "In", "In", "P", "P", "P", "P", "In", "In", "In", "In", "Pt", "Pt", "Pt", "Pt", "P", "Pt", "P", "P", "P", "Pt", "Pt", "Pt", "Pt", "Pt", "Pt", "Pt", "Sn", "Sn", "Sn", "Sn", "Pt", "Pt", "Pt", "Pt", "Pt", "Pt", "Pt", "Pt", "Sn", "Sn", "Sn", "Sn", "Pt", "Pt", "Pt", "Pt", "Pt", "Pt", "Pt", "Pt", "Pt", "Pt", "Pt", "Pt"], "cartesian_positions_angstrom": [[6.44, 2.035, -15.384], [6.497, 6.209, -15.291], [2.296, 2.088, -15.24], [2.276, 6.331, -15.222], [4.598, 4.246, -15.217], [0.005, 4.175, -15.13], [0.402, -0.014, -15.126], [4.102, 0.017, -15.158], [6.378, 8.238, -13.556], [2.42, 4.318, -13.503], [4.845, 4.094, -12.926], [4.175, 8.307, -12.834], [0.189, 0.059, -12.785], [0.099, 4.146, -12.79], [6.703, 2.647, -12.746], [1.144, 2.051, -12.567], [3.912, 2.11, -12.178], [4.299, 6.172, -12.168], [0.129, 6.274, -12.075], [2.234, 6.206, -10.49], [6.342, 6.293, -10.483], [5.893, 2.095, -10.267], [2.207, 2.037, -10.134], [6.258, 8.338, -8.896], [6.242, 4.223, -8.887], [2.094, 4.206, -8.838], [2.101, 8.233, -8.836], [4.186, 4.197, -7.365], [4.189, 8.327, -7.369], [-0.024, 4.174, -7.401], [-0.009, 8.348, -7.396], [4.179, 6.262, -5.88], [4.181, 2.085, -5.913], [-0.009, 6.259, -5.91], [0.002, 2.086, -5.917], [6.262, 2.087, -4.428], [6.262, 6.262, -4.428], [2.087, 2.087, -4.428], [2.087, 6.262, -4.428], [6.262, 4.174, -2.952], [6.262, 0.0, -2.952], [2.087, 4.174, -2.952], [2.087, 0.0, -2.952], [0.0, 8.349, -1.476], [0.0, 4.174, -1.476], [4.174, 8.349, -1.476], [4.174, 4.174, -1.476], [0.0, 2.087, 0.0], [0.0, 6.262, 0.0], [4.174, 2.087, 0.0], [4.174, 6.262, 0.0], [2.087, 6.262, 1.476], [2.087, 2.087, 1.476], [6.262, 6.262, 1.476], [6.262, 2.087, 1.476], [2.087, 0.0, 2.952], [2.087, 4.174, 2.952], [6.262, 0.0, 2.952], [6.262, 4.174, 2.952], [4.174, 4.174, 4.428], [4.174, 8.349, 4.428], [0.0, 4.174, 4.428], [0.0, 0.0, 4.428], [4.182, 6.261, 5.917], [4.181, 2.083, 5.913], [-0.006, 6.27, 5.907], [-0.012, 2.08, 5.883], [6.28, 2.056, 7.388], [6.264, 6.291, 7.411], [2.064, 2.077, 7.351], [2.084, 6.285, 7.382], [6.352, 4.166, 8.83], [2.033, 4.17, 8.826], [2.052, 0.017, 8.854], [6.299, 0.002, 8.936], [4.196, 4.006, 10.12], [4.154, 0.303, 10.273], [0.026, 4.088, 10.464], [0.049, 8.322, 10.503], [8.264, 6.191, 12.063], [4.046, 2.262, 12.131], [0.048, 2.035, 12.193], [4.151, 5.103, 12.527], [6.093, 6.171, 12.713], [3.499, 7.856, 12.778], [6.189, 1.948, 12.782], [2.021, 6.068, 12.874], [2.073, 1.362, 13.021], [6.852, 4.063, 13.4], [6.293, 8.207, 13.669], [2.058, 3.738, 13.614], [1.954, 6.138, 15.225], [6.034, 2.074, 15.258], [1.914, 1.58, 15.324], [6.001, 5.927, 15.248], [8.315, 8.03, 15.394], [4.074, 3.929, 15.411], [0.068, 3.94, 15.49], [4.121, 8.116, 15.468], [4.078, 1.818, 17.318], [4.056, 5.995, 17.291], [8.232, 1.841, 17.25], [8.245, 6.006, 17.274], [6.218, 8.116, 17.221], [6.219, 3.957, 17.281], [2.002, 8.048, 17.336], [2.061, 3.889, 17.333], [4.121, 8.06, 19.21], [4.137, 3.931, 19.213], [8.251, 8.134, 19.226], [8.267, 3.879, 19.211], [6.211, 1.831, 19.205], [6.162, 6.032, 19.194], [1.97, 1.796, 19.223], [2.0, 6.004, 19.214], [4.106, 1.82, 21.042], [4.076, 5.953, 21.153], [8.269, 1.844, 21.231], [8.243, 6.0, 21.056], [6.197, 8.09, 21.172], [6.2, 3.917, 21.168], [1.993, 8.079, 21.145], [1.988, 3.93, 21.132]]}, "structure_relaxed_in_r2scan": {"lattice_angstrom": [[8.349, 0.0, 0.0], [0.0, 8.349, 0.0], [-2.392, -2.488, 38.24]], "species": ["Sn", "Sn", "Sn", "Sn", "Pt", "Pt", "Pt", "Pt", "Pt", "Pt", "P", "P", "P", "P", "Pt", "Pt", "Pt", "Pt", "Pt", "In", "In", "In", "In", "P", "P", "P", "P", "In", "In", "In", "In", "P", "P", "P", "P", "In", "In", "In", "In", "P", "P", "P", "P", "In", "In", "In", "In", "P", "P", "P", "P", "In", "In", "In", "In", "P", "P", "P", "P", "In", "In", "In", "In", "P", "P", "P", "P", "In", "In", "In", "In", "P", "P", "P", "P", "In", "In", "In", "In", "Pt", "Pt", "Pt", "Pt", "P", "Pt", "P", "P", "P", "Pt", "Pt", "Pt", "Pt", "Pt", "Pt", "Pt", "Sn", "Sn", "Sn", "Sn", "Pt", "Pt", "Pt", "Pt", "Pt", "Pt", "Pt", "Pt", "Sn", "Sn", "Sn", "Sn", "Pt", "Pt", "Pt", "Pt", "Pt", "Pt", "Pt", "Pt", "Pt", "Pt", "Pt", "Pt"], "cartesian_positions_angstrom": [[6.456, 2.134, -15.358], [6.503, 6.293, -15.196], [2.256, 2.222, -15.189], [2.265, 6.475, -15.127], [4.555, 4.396, -15.168], [0.065, 4.322, -15.119], [0.371, 0.151, -15.057], [4.108, 0.169, -15.094], [6.353, 8.332, -13.485], [2.382, 4.362, -13.446], [4.837, 4.169, -12.894], [4.164, 8.39, -12.775], [0.155, 0.172, -12.714], [-0.008, 4.245, -12.792], [6.648, 2.712, -12.693], [1.07, 2.18, -12.474], [3.815, 2.188, -12.232], [4.301, 6.244, -12.186], [0.102, 6.367, -12.091], [2.222, 6.237, -10.547], [6.326, 6.243, -10.512], [5.863, 2.044, -10.274], [2.176, 2.041, -10.102], [6.249, 8.291, -8.91], [6.238, 4.191, -8.906], [2.1, 4.243, -8.861], [2.11, 8.22, -8.838], [4.182, 4.199, -7.376], [4.191, 8.327, -7.367], [-0.018, 4.166, -7.414], [-0.008, 8.342, -7.407], [4.18, 6.261, -5.881], [4.179, 2.09, -5.914], [-0.012, 6.254, -5.917], [0.001, 2.082, -5.921], [6.262, 2.087, -4.428], [6.262, 6.262, -4.428], [2.087, 2.087, -4.428], [2.087, 6.262, -4.428], [6.262, 4.174, -2.952], [6.262, 0.0, -2.952], [2.087, 4.174, -2.952], [2.087, 0.0, -2.952], [0.0, 8.349, -1.476], [0.0, 4.174, -1.476], [4.174, 8.349, -1.476], [4.174, 4.174, -1.476], [0.0, 2.087, 0.0], [0.0, 6.262, 0.0], [4.174, 2.087, 0.0], [4.174, 6.262, 0.0], [2.087, 6.262, 1.476], [2.087, 2.087, 1.476], [6.262, 6.262, 1.476], [6.262, 2.087, 1.476], [2.087, 0.0, 2.952], [2.087, 4.174, 2.952], [6.262, 0.0, 2.952], [6.262, 4.174, 2.952], [4.174, 4.174, 4.428], [4.174, 8.349, 4.428], [0.0, 4.174, 4.428], [0.0, 0.0, 4.428], [4.182, 6.265, 5.926], [4.173, 2.081, 5.911], [0.006, 6.276, 5.922], [-0.004, 2.077, 5.878], [6.282, 2.047, 7.367], [6.268, 6.293, 7.419], [2.06, 2.069, 7.365], [2.096, 6.282, 7.415], [6.399, 4.148, 8.805], [2.024, 4.152, 8.841], [2.09, 0.026, 8.909], [6.321, 0.019, 8.944], [4.236, 3.988, 10.057], [4.21, 0.4, 10.32], [0.021, 4.087, 10.504], [0.058, 8.353, 10.52], [8.187, 6.208, 12.053], [4.062, 2.387, 12.208], [0.005, 2.039, 12.216], [3.946, 5.248, 12.352], [5.975, 6.144, 12.296], [3.41, 7.952, 12.754], [6.185, 1.868, 12.805], [1.911, 6.195, 12.941], [2.046, 1.445, 13.062], [6.351, 4.115, 13.496], [6.241, 8.039, 13.537], [2.131, 3.789, 13.669], [1.907, 6.089, 15.262], [6.134, 1.891, 15.24], [1.832, 1.648, 15.339], [6.121, 6.037, 15.458], [8.274, 8.01, 15.317], [4.187, 3.932, 15.371], [-0.051, 3.956, 15.354], [4.127, 8.057, 15.446], [4.029, 1.86, 17.24], [3.99, 5.907, 17.279], [8.232, 1.888, 17.336], [8.247, 5.966, 17.362], [6.246, 8.186, 17.224], [6.202, 3.913, 17.293], [1.984, 8.056, 17.245], [1.958, 3.906, 17.327], [4.071, 8.064, 19.188], [4.071, 3.891, 19.201], [8.257, 8.122, 19.198], [8.26, 3.894, 19.233], [6.13, 1.84, 19.204], [6.07, 6.077, 19.17], [1.989, 1.769, 19.218], [2.008, 6.075, 19.234], [4.083, 1.803, 21.086], [4.058, 5.886, 21.177], [8.235, 1.889, 21.185], [8.204, 5.999, 21.057], [6.207, 8.108, 21.115], [6.182, 3.956, 21.117], [1.926, 8.104, 21.18], [1.955, 3.947, 21.107]]}}, {"contact_face": "(100)", "contact_strains_percent": [3.7, 3.7], "area_angstrom2": 87.1, "formula": "In41P44Pt56Sn15", "electron_barrier_eV": 0.36, "hole_barrier_eV": 0.98, "interface_energy_J_per_m2": 0.02, "rough_electron_barriers_at_the_semiconductors_upper_and_lower_faces_from_the_field_in_its_middle_eV": [0.44, 0.27], "k_mesh": [4, 4, 1], "largest_force_eV_per_angstrom": 0.114, "relaxation_settled": true, "thickest_mixed_layer_angstrom": 3.5, "contact_atoms": 71, "contact_atoms_over_3.6_angstrom_from_the_semiconductors": 34, "structure_from_the_learned_potential": {"lattice_angstrom": [[4.174, 8.349, 0.0], [-8.349, 4.174, 0.0], [0.371, 0.368, 37.729]], "species": ["Sn", "Sn", "Sn", "Sn", "Pt", "Pt", "Sn", "Pt", "Pt", "Pt", "Pt", "Pt", "Pt", "Pt", "P", "P", "P", "P", "Pt", "P", "Pt", "Pt", "Pt", "In", "Pt", "In", "Pt", "In", "In", "In", "P", "P", "P", "P", "P", "In", "In", "In", "In", "In", "P", "P", "P", "P", "P", "In", "In", "In", "In", "In", "P", "P", "P", "P", "P", "In", "In", "In", "In", "In", "P", "P", "P", "P", "P", "In", "In", "In", "In", "In", "P", "P", "P", "P", "P", "In", "In", "In", "In", "In", "P", "P", "P", "P", "P", "In", "In", "In", "In", "In", "P", "P", "P", "P", "P", "Pt", "In", "Pt", "In", "Pt", "In", "In", "In", "In", "Pt", "Pt", "P", "Pt", "P", "Pt", "Pt", "P", "P", "Pt", "Pt", "Pt", "Pt", "Pt", "Sn", "Pt", "Sn", "Sn", "Sn", "Pt", "Sn", "Pt", "Pt", "Pt", "Pt", "Pt", "Pt", "Pt", "Pt", "Pt", "Pt", "Pt", "Pt", "Pt", "Pt", "Pt", "Pt", "Sn", "Sn", "Sn", "Sn", "Sn", "Pt", "Pt", "Pt", "Pt", "Pt", "Pt", "Pt", "Pt", "Pt", "Pt"], "cartesian_positions_angstrom": [[-1.77, 4.57, -15.031], [0.584, 1.332, -14.964], [-1.048, 10.452, -14.915], [1.422, 7.226, -14.948], [1.056, 4.247, -14.904], [-4.68, 5.202, -14.864], [-4.393, 8.028, -14.899], [-4.091, 11.102, -14.814], [-2.143, 1.77, -14.856], [-1.652, 7.559, -14.749], [-6.216, 6.495, -12.976], [-2.778, 5.722, -12.906], [-2.86, 9.464, -12.878], [2.48, 5.758, -12.858], [-4.704, 4.506, -12.645], [0.708, 4.137, -12.646], [-2.065, 2.022, -12.603], [-4.121, 11.498, -12.533], [0.871, 8.091, -12.426], [-1.37, 7.67, -12.376], [-4.409, 2.234, -12.307], [-6.58, 4.115, -11.32], [-1.153, 3.853, -11.3], [-4.312, 7.721, -11.262], [3.19, 8.874, -11.141], [1.098, 6.242, -10.418], [-1.806, 6.412, -10.398], [1.006, 2.318, -10.361], [-1.73, 10.261, -9.989], [-2.979, 2.161, -9.86], [-2.001, 4.495, -9.01], [2.024, 4.227, -8.966], [2.129, 8.245, -8.928], [-6.306, 4.29, -8.868], [-2.052, 8.091, -8.82], [0.027, 8.343, -7.324], [-4.156, 4.255, -7.489], [-4.207, 8.308, -7.428], [-0.009, -0.039, -7.368], [-0.023, 4.179, -7.371], [-4.164, 2.151, -5.944], [-4.18, 6.262, -5.903], [-4.178, 10.386, -5.918], [-0.012, 2.077, -5.913], [0.014, 6.247, -5.871], [2.087, 6.262, -4.428], [-2.087, 2.087, -4.428], [-2.087, 6.262, -4.428], [-2.087, 10.436, -4.428], [-6.262, 6.262, -4.428], [2.087, 8.349, -2.952], [-2.087, 4.174, -2.952], [-2.087, 8.349, -2.952], [-6.262, 4.174, -2.952], [2.087, 4.174, -2.952], [-4.174, 8.349, -1.476], [0.0, 0.0, -1.476], [0.0, 4.174, -1.476], [0.0, 8.349, -1.476], [-4.174, 4.174, -1.476], [-4.174, 10.436, 0.0], [0.0, 2.087, 0.0], [0.0, 6.262, 0.0], [-4.174, 2.087, 0.0], [-4.174, 6.262, 0.0], [-2.087, 6.262, 1.476], [-2.087, 10.436, 1.476], [-6.262, 6.262, 1.476], [2.087, 6.262, 1.476], [-2.087, 2.087, 1.476], [-2.087, 8.349, 2.952], [-6.262, 4.174, 2.952], [2.087, 4.174, 2.952], [2.087, 8.349, 2.952], [-2.087, 4.174, 2.952], [0.0, 4.174, 4.428], [0.0, 8.349, 4.428], [-4.174, 4.174, 4.428], [-4.174, 8.349, 4.428], [0.0, 0.0, 4.428], [-0.028, 6.264, 5.884], [-4.122, 2.097, 5.913], [-4.23, 6.248, 5.91], [-4.155, 10.444, 5.926], [0.005, 2.077, 5.888], [-6.312, 6.255, 7.423], [2.051, 6.228, 7.358], [-2.041, 2.19, 7.427], [-2.126, 6.154, 7.354], [-2.022, 10.563, 7.387], [-2.244, 8.345, 8.709], [2.241, 8.364, 8.77], [1.768, 4.171, 8.874], [-5.914, 4.24, 9.038], [-1.952, 4.19, 9.041], [-0.011, 8.415, 9.395], [-4.374, 8.322, 10.163], [-3.95, 4.408, 10.317], [-3.967, 12.124, 10.292], [-0.001, 4.282, 10.436], [-1.401, 6.741, 10.923], [-0.566, 10.368, 11.203], [-7.037, 6.33, 11.538], [1.549, 7.833, 11.481], [-4.942, 10.214, 11.979], [-2.008, 4.498, 12.233], [1.392, 4.855, 12.386], [-4.813, 7.489, 12.698], [-4.171, 5.273, 12.636], [-0.383, 0.619, 12.907], [-2.098, 8.414, 12.962], [-1.907, 2.335, 12.947], [-2.948, 10.495, 12.961], [-5.951, 4.035, 13.466], [-0.09, 6.395, 13.407], [0.478, 9.273, 13.452], [1.504, 4.395, 14.77], [-3.82, 11.219, 15.018], [-1.555, 4.932, 15.081], [-4.331, 5.578, 15.026], [-7.36, 5.908, 15.115], [1.812, 7.444, 15.216], [-3.96, 8.371, 15.189], [-1.843, 2.034, 15.225], [-4.756, 2.517, 15.318], [-1.036, 8.058, 15.4], [0.172, 6.236, 17.078], [-2.376, 9.756, 17.064], [-0.608, 0.424, 17.141], [-3.184, 3.808, 17.044], [-5.682, 7.17, 17.044], [-5.265, 10.025, 17.088], [0.704, 9.188, 17.258], [-6.125, 4.278, 16.963], [-0.202, 3.416, 16.984], [-2.742, 6.655, 17.036], [1.407, 4.652, 18.985], [-1.122, 7.974, 18.971], [-3.48, 11.345, 19.033], [-1.875, 2.227, 19.0], [-4.465, 5.398, 18.967], [1.847, 7.472, 19.007], [-4.856, 2.564, 19.003], [-7.304, 5.851, 18.98], [-1.479, 5.03, 18.997], [-3.963, 8.356, 18.959], [0.175, 6.385, 20.982], [-2.347, 9.631, 20.947], [-0.756, 0.414, 20.838], [-3.204, 3.777, 20.967], [-5.622, 7.135, 20.842], [-5.194, 10.02, 20.894], [0.545, 9.254, 20.948], [-6.063, 4.223, 21.084], [-0.156, 3.342, 20.852], [-2.724, 6.648, 20.829]]}, "structure_relaxed_in_r2scan": {"lattice_angstrom": [[4.174, 8.349, 0.0], [-8.349, 4.174, 0.0], [0.857, 0.626, 37.899]], "species": ["Sn", "Sn", "Sn", "Sn", "Pt", "Pt", "Sn", "Pt", "Pt", "Pt", "Pt", "Pt", "Pt", "Pt", "P", "P", "P", "P", "Pt", "P", "Pt", "Pt", "Pt", "In", "Pt", "In", "Pt", "In", "In", "In", "P", "P", "P", "P", "P", "In", "In", "In", "In", "In", "P", "P", "P", "P", "P", "In", "In", "In", "In", "In", "P", "P", "P", "P", "P", "In", "In", "In", "In", "In", "P", "P", "P", "P", "P", "In", "In", "In", "In", "In", "P", "P", "P", "P", "P", "In", "In", "In", "In", "In", "P", "P", "P", "P", "P", "In", "In", "In", "In", "In", "P", "P", "P", "P", "P", "Pt", "In", "Pt", "In", "Pt", "In", "In", "In", "In", "Pt", "Pt", "P", "Pt", "P", "Pt", "Pt", "P", "P", "Pt", "Pt", "Pt", "Pt", "Pt", "Sn", "Pt", "Sn", "Sn", "Sn", "Pt", "Sn", "Pt", "Pt", "Pt", "Pt", "Pt", "Pt", "Pt", "Pt", "Pt", "Pt", "Pt", "Pt", "Pt", "Pt", "Pt", "Pt", "Sn", "Sn", "Sn", "Sn", "Sn", "Pt", "Pt", "Pt", "Pt", "Pt", "Pt", "Pt", "Pt", "Pt", "Pt"], "cartesian_positions_angstrom": [[-1.782, 4.587, -15.024], [0.468, 1.321, -14.828], [-1.151, 10.591, -14.91], [1.341, 7.283, -14.884], [1.033, 4.263, -14.872], [-4.792, 5.104, -14.881], [-4.461, 8.0, -14.894], [-4.096, 11.122, -14.784], [-2.17, 1.897, -14.823], [-1.828, 7.574, -14.787], [-6.234, 6.552, -13.013], [-2.896, 5.747, -12.931], [-2.854, 9.485, -12.846], [2.515, 5.737, -12.906], [-4.727, 4.453, -12.641], [0.727, 4.181, -12.611], [-2.057, 2.034, -12.551], [-4.116, 11.509, -12.503], [0.739, 7.991, -12.381], [-1.466, 7.624, -12.414], [-4.378, 2.19, -12.352], [-6.6, 4.251, -11.348], [-1.145, 3.931, -11.321], [-4.359, 7.729, -11.254], [3.051, 8.75, -11.144], [1.064, 6.177, -10.394], [-1.861, 6.44, -10.4], [0.846, 2.326, -10.328], [-1.832, 10.279, -10.1], [-3.053, 2.142, -9.84], [-2.004, 4.493, -9.039], [2.022, 4.19, -8.96], [2.135, 8.191, -8.921], [-6.314, 4.276, -8.887], [-2.087, 8.138, -8.835], [0.001, 8.364, -7.343], [-4.162, 4.266, -7.507], [-4.21, 8.316, -7.397], [-0.006, -0.062, -7.364], [-0.043, 4.178, -7.358], [-4.164, 2.162, -5.948], [-4.178, 6.26, -5.902], [-4.177, 10.389, -5.899], [-0.012, 2.065, -5.915], [0.009, 6.263, -5.885], [2.087, 6.262, -4.428], [-2.087, 2.087, -4.428], [-2.087, 6.262, -4.428], [-2.087, 10.436, -4.428], [-6.262, 6.262, -4.428], [2.087, 8.349, -2.952], [-2.087, 4.174, -2.952], [-2.087, 8.349, -2.952], [-6.262, 4.174, -2.952], [2.087, 4.174, -2.952], [-4.174, 8.349, -1.476], [0.0, 0.0, -1.476], [0.0, 4.174, -1.476], [0.0, 8.349, -1.476], [-4.174, 4.174, -1.476], [-4.174, 10.436, 0.0], [0.0, 2.087, 0.0], [0.0, 6.262, 0.0], [-4.174, 2.087, 0.0], [-4.174, 6.262, 0.0], [-2.087, 6.262, 1.476], [-2.087, 10.436, 1.476], [-6.262, 6.262, 1.476], [2.087, 6.262, 1.476], [-2.087, 2.087, 1.476], [-2.087, 8.349, 2.952], [-6.262, 4.174, 2.952], [2.087, 4.174, 2.952], [2.087, 8.349, 2.952], [-2.087, 4.174, 2.952], [0.0, 4.174, 4.428], [0.0, 8.349, 4.428], [-4.174, 4.174, 4.428], [-4.174, 8.349, 4.428], [0.0, 0.0, 4.428], [-0.027, 6.259, 5.898], [-4.1, 2.097, 5.899], [-4.147, 6.251, 5.928], [-4.214, 10.434, 5.887], [-0.041, 2.088, 5.903], [-6.288, 6.286, 7.34], [2.039, 6.245, 7.384], [-2.08, 2.196, 7.509], [-2.063, 6.18, 7.458], [-2.069, 10.472, 7.252], [-2.061, 8.391, 8.749], [2.24, 8.355, 8.854], [1.974, 4.164, 8.855], [-6.098, 4.164, 8.778], [-1.668, 4.178, 9.15], [0.064, 8.417, 9.629], [-4.198, 8.5, 10.102], [-3.986, 4.143, 9.585], [-3.888, 12.311, 10.319], [0.309, 4.19, 10.456], [-1.42, 6.892, 11.384], [-0.156, 10.619, 11.379], [-6.402, 6.56, 11.851], [1.772, 7.95, 11.601], [-4.668, 10.282, 12.053], [-2.157, 4.242, 11.61], [1.528, 5.128, 12.334], [-3.938, 7.513, 12.572], [-3.718, 5.289, 12.934], [-0.076, 0.885, 12.812], [-1.489, 8.956, 13.167], [-1.372, 2.718, 13.055], [-2.717, 10.832, 13.048], [-5.691, 4.345, 13.609], [0.295, 6.7, 13.512], [1.164, 9.564, 13.656], [2.266, 4.619, 14.495], [-3.468, 11.49, 15.138], [-1.13, 5.366, 15.272], [-3.844, 5.748, 15.205], [-6.939, 6.238, 15.254], [2.191, 7.638, 15.374], [-3.411, 8.549, 15.195], [-1.268, 2.594, 15.322], [-4.322, 2.763, 15.431], [-0.549, 8.246, 15.608], [0.648, 6.705, 17.496], [-1.935, 10.016, 17.187], [-0.32, 0.645, 17.183], [-2.742, 4.026, 17.258], [-5.238, 7.328, 17.209], [-4.85, 10.109, 17.063], [1.089, 9.561, 17.519], [-5.787, 4.536, 17.099], [0.382, 3.97, 16.992], [-2.355, 6.929, 17.274], [1.914, 4.921, 19.156], [-0.835, 8.326, 19.246], [-3.125, 11.641, 19.158], [-1.258, 2.523, 19.159], [-4.057, 5.58, 19.138], [2.368, 7.8, 19.197], [-4.483, 2.844, 19.175], [-6.897, 6.146, 19.062], [-0.984, 5.231, 19.135], [-3.55, 8.71, 19.104], [0.676, 6.669, 21.158], [-1.925, 10.045, 21.155], [-0.38, 0.692, 21.091], [-2.808, 3.954, 21.1], [-5.027, 7.463, 20.979], [-4.75, 10.318, 21.094], [0.925, 9.518, 21.185], [-5.782, 4.667, 21.196], [0.452, 3.569, 21.061], [-2.231, 6.727, 20.972]]}}, {"contact_face": "(110)", "contact_strains_percent": [3.7, -2.2], "area_angstrom2": 69.7, "formula": "In32P38Pt42Sn12", "electron_barrier_eV": 0.71, "hole_barrier_eV": 0.63, "interface_energy_J_per_m2": 0.4, "k_mesh": [4, 2, 1], "largest_force_eV_per_angstrom": 0.099, "relaxation_settled": true, "thickest_mixed_layer_angstrom": 4.1, "contact_atoms": 54, "contact_atoms_over_3.6_angstrom_from_the_semiconductors": 22, "structure_from_the_learned_potential": {"lattice_angstrom": [[4.174, 4.174, 0.0], [-8.349, 8.349, 0.0], [0.893, 2.14, 38.263]], "species": ["Pt", "Pt", "Pt", "Pt", "Pt", "Pt", "Sn", "Sn", "Sn", "Pt", "Pt", "P", "P", "P", "Pt", "Pt", "Pt", "Pt", "Pt", "Pt", "P", "Pt", "Pt", "P", "In", "In", "In", "In", "P", "P", "P", "P", "In", "In", "In", "In", "P", "P", "P", "P", "In", "In", "In", "In", "P", "P", "P", "P", "In", "In", "In", "In", "P", "P", "P", "P", "In", "In", "In", "In", "P", "P", "P", "P", "In", "In", "In", "In", "P", "P", "P", "P", "In", "In", "In", "In", "P", "P", "P", "P", "In", "Pt", "In", "In", "Pt", "P", "Pt", "In", "Pt", "P", "P", "Pt", "Pt", "Pt", "P", "P", "Pt", "Sn", "Pt", "Sn", "Sn", "Pt", "Pt", "Pt", "Pt", "Pt", "Sn", "Sn", "Sn", "Pt", "Pt", "Pt", "Pt", "Pt", "Pt", "Pt", "Pt", "Pt", "Sn", "Sn", "Sn", "Pt", "Pt", "Pt"], "cartesian_positions_angstrom": [[0.96, 7.492, -16.635], [-1.07, 5.322, -16.487], [-3.902, 8.246, -16.357], [-0.37, 0.568, -16.338], [-1.801, 10.28, -16.397], [1.689, 2.549, -16.167], [-1.464, 7.673, -15.222], [1.256, 5.081, -15.181], [-4.209, 10.629, -15.037], [-3.446, 5.606, -14.965], [-1.17, 3.022, -14.77], [-5.039, 7.299, -14.585], [0.644, 1.335, -14.341], [-2.652, 4.134, -13.288], [1.233, 3.305, -13.147], [-6.294, 8.357, -13.05], [-0.869, 8.543, -12.848], [1.45, 6.089, -12.689], [-1.406, 5.898, -12.628], [-4.252, 10.784, -12.395], [-3.085, 8.874, -12.314], [-4.079, 6.836, -12.314], [-0.219, 1.023, -12.122], [0.14, 4.606, -11.56], [-6.308, 10.369, -10.653], [-6.11, 6.422, -10.527], [-2.506, 6.311, -10.187], [-1.76, 2.084, -10.17], [-6.255, 8.407, -8.918], [-2.06, 8.466, -8.884], [2.088, 4.054, -8.89], [-2.107, 4.192, -8.786], [4.184, 4.135, -7.423], [0.043, 4.169, -7.373], [-0.041, 8.334, -7.336], [-4.168, 8.402, -7.422], [-0.003, 2.057, -5.918], [-0.001, 6.245, -5.884], [-4.171, 6.294, -5.919], [-4.169, 10.44, -5.89], [-2.087, 10.436, -4.428], [-6.262, 10.436, -4.428], [2.087, 6.262, -4.428], [-2.087, 6.262, -4.428], [-6.262, 8.349, -2.952], [2.087, 4.174, -2.952], [-2.087, 4.174, -2.952], [-2.087, 8.349, -2.952], [0.0, 8.349, -1.476], [-4.174, 8.349, -1.476], [4.174, 4.174, -1.476], [0.0, 4.174, -1.476], [-4.174, 6.262, 0.0], [-4.174, 10.436, 0.0], [0.0, 2.087, 0.0], [0.0, 6.262, 0.0], [2.087, 6.262, 1.476], [-2.087, 6.262, 1.476], [-2.087, 10.436, 1.476], [2.087, 2.087, 1.476], [-2.087, 4.174, 2.952], [-2.087, 8.349, 2.952], [-6.262, 8.349, 2.952], [2.087, 4.174, 2.952], [4.174, 4.174, 4.428], [0.0, 4.174, 4.428], [0.0, 8.349, 4.428], [-4.174, 8.349, 4.428], [0.017, 2.1, 5.888], [-0.014, 6.254, 5.921], [-4.184, 6.259, 5.907], [-4.156, 10.43, 5.871], [-2.106, 10.452, 7.402], [2.125, 2.101, 7.361], [2.107, 6.206, 7.373], [-2.12, 6.27, 7.418], [-6.412, 8.392, 8.821], [-2.133, 8.374, 8.876], [-2.102, 4.121, 8.857], [2.332, 4.154, 8.888], [0.085, 4.078, 10.174], [0.075, 0.39, 10.202], [-4.323, 8.442, 10.307], [-0.03, 8.112, 10.366], [-4.553, 6.27, 11.791], [1.356, 1.34, 11.853], [-4.896, 10.686, 11.948], [2.499, 5.452, 11.991], [-0.085, 5.991, 12.106], [-2.353, 6.096, 12.279], [-2.631, 10.326, 12.388], [-1.643, 8.231, 12.769], [0.552, 3.314, 12.758], [0.255, 0.758, 13.92], [-2.928, 4.703, 13.964], [-6.678, 7.314, 14.302], [-1.837, 2.734, 14.334], [2.842, 2.704, 14.675], [-4.753, 5.832, 14.822], [0.288, 5.146, 14.765], [-2.852, 7.881, 15.0], [-5.341, 8.55, 15.769], [-2.138, 5.421, 16.045], [-0.163, 7.527, 16.119], [0.422, 2.568, 16.077], [-3.032, 10.313, 16.236], [-4.735, 5.792, 17.576], [-7.639, 8.606, 17.529], [-1.931, 2.857, 17.42], [-2.632, 7.838, 17.678], [-5.464, 10.761, 17.486], [0.254, 5.063, 17.477], [-0.184, 7.432, 18.95], [-3.124, 10.295, 19.046], [2.596, 4.752, 19.009], [-2.297, 5.275, 18.826], [-5.2, 8.194, 18.832], [0.505, 2.706, 18.975], [-2.675, 7.857, 20.366], [-5.473, 10.67, 20.399], [0.155, 5.073, 20.38], [-4.779, 5.764, 20.298], [-7.511, 8.621, 20.412], [-1.921, 2.953, 20.366]]}, "structure_relaxed_in_r2scan": {"lattice_angstrom": [[4.174, 4.174, 0.0], [-8.349, 8.349, 0.0], [0.849, 2.011, 38.392]], "species": ["Pt", "Pt", "Pt", "Pt", "Pt", "Pt", "Sn", "Sn", "Sn", "Pt", "Pt", "P", "P", "P", "Pt", "Pt", "Pt", "Pt", "Pt", "Pt", "P", "Pt", "Pt", "P", "In", "In", "In", "In", "P", "P", "P", "P", "In", "In", "In", "In", "P", "P", "P", "P", "In", "In", "In", "In", "P", "P", "P", "P", "In", "In", "In", "In", "P", "P", "P", "P", "In", "In", "In", "In", "P", "P", "P", "P", "In", "In", "In", "In", "P", "P", "P", "P", "In", "In", "In", "In", "P", "P", "P", "P", "In", "Pt", "In", "In", "Pt", "P", "Pt", "In", "Pt", "P", "P", "Pt", "Pt", "Pt", "P", "P", "Pt", "Sn", "Pt", "Sn", "Sn", "Pt", "Pt", "Pt", "Pt", "Pt", "Sn", "Sn", "Sn", "Pt", "Pt", "Pt", "Pt", "Pt", "Pt", "Pt", "Pt", "Pt", "Sn", "Sn", "Sn", "Pt", "Pt", "Pt"], "cartesian_positions_angstrom": [[0.944, 7.618, -16.717], [-1.014, 5.404, -16.535], [-3.872, 8.334, -16.407], [-0.298, 0.697, -16.435], [-1.757, 10.295, -16.424], [1.896, 2.674, -16.209], [-1.441, 7.722, -15.217], [1.31, 5.199, -15.246], [-4.091, 10.726, -15.014], [-3.403, 5.717, -14.979], [-1.262, 3.159, -14.785], [-5.022, 7.36, -14.633], [0.703, 1.528, -14.507], [-2.644, 4.328, -13.27], [1.156, 3.508, -13.248], [-6.404, 8.43, -13.215], [-0.919, 8.781, -12.904], [1.374, 6.29, -12.696], [-1.417, 6.109, -12.621], [-4.432, 10.971, -12.435], [-3.144, 9.132, -12.215], [-4.166, 7.089, -12.291], [-0.24, 1.317, -12.275], [0.101, 4.755, -11.594], [-6.435, 10.293, -10.693], [-5.948, 6.254, -10.366], [-2.584, 6.29, -10.201], [-1.75, 1.991, -10.17], [-6.258, 8.356, -8.935], [-2.03, 8.359, -8.798], [2.068, 3.971, -8.903], [-2.122, 4.146, -8.835], [4.171, 4.098, -7.434], [0.02, 4.134, -7.391], [0.01, 8.275, -7.294], [-4.185, 8.37, -7.402], [-0.011, 2.027, -5.931], [0.004, 6.189, -5.875], [-4.172, 6.262, -5.914], [-4.171, 10.418, -5.893], [-2.087, 10.436, -4.428], [-6.262, 10.436, -4.428], [2.087, 6.262, -4.428], [-2.087, 6.262, -4.428], [-6.262, 8.349, -2.952], [2.087, 4.174, -2.952], [-2.087, 4.174, -2.952], [-2.087, 8.349, -2.952], [0.0, 8.349, -1.476], [-4.174, 8.349, -1.476], [4.174, 4.174, -1.476], [0.0, 4.174, -1.476], [-4.174, 6.262, 0.0], [-4.174, 10.436, 0.0], [0.0, 2.087, 0.0], [0.0, 6.262, 0.0], [2.087, 6.262, 1.476], [-2.087, 6.262, 1.476], [-2.087, 10.436, 1.476], [2.087, 2.087, 1.476], [-2.087, 4.174, 2.952], [-2.087, 8.349, 2.952], [-6.262, 8.349, 2.952], [2.087, 4.174, 2.952], [4.174, 4.174, 4.428], [0.0, 4.174, 4.428], [0.0, 8.349, 4.428], [-4.174, 8.349, 4.428], [0.039, 2.1, 5.89], [-0.006, 6.26, 5.912], [-4.224, 6.274, 5.907], [-4.166, 10.439, 5.896], [-2.125, 10.479, 7.43], [2.121, 2.107, 7.396], [2.126, 6.226, 7.341], [-2.133, 6.322, 7.35], [-6.389, 8.417, 8.914], [-2.132, 8.378, 8.869], [-2.132, 4.179, 8.755], [2.33, 4.193, 8.896], [0.031, 4.227, 10.044], [0.075, 0.35, 10.259], [-4.255, 8.408, 10.378], [0.012, 8.147, 10.336], [-4.534, 6.214, 11.87], [1.303, 1.521, 11.829], [-4.876, 10.608, 11.937], [2.417, 5.439, 12.008], [-0.138, 6.074, 12.056], [-2.363, 5.934, 12.392], [-2.606, 10.508, 12.415], [-1.983, 8.242, 12.516], [0.147, 3.345, 12.564], [0.3, 0.904, 13.884], [-2.896, 4.661, 14.143], [-6.658, 7.468, 14.366], [-1.879, 2.615, 14.47], [2.901, 2.498, 14.66], [-4.837, 5.637, 14.897], [0.27, 5.017, 14.747], [-2.684, 7.875, 14.935], [-5.109, 8.327, 15.895], [-2.042, 5.498, 16.097], [0.007, 7.47, 16.238], [0.494, 2.568, 16.1], [-3.13, 10.385, 16.21], [-4.757, 5.705, 17.604], [-7.61, 8.583, 17.591], [-1.836, 2.81, 17.482], [-2.596, 7.849, 17.659], [-5.509, 10.596, 17.592], [0.344, 5.048, 17.544], [-0.223, 7.345, 19.041], [-3.109, 10.263, 19.069], [2.63, 4.654, 19.128], [-2.346, 5.225, 18.835], [-5.11, 8.069, 18.896], [0.484, 2.675, 19.014], [-2.672, 7.818, 20.39], [-5.447, 10.606, 20.473], [0.113, 5.025, 20.435], [-4.817, 5.668, 20.361], [-7.415, 8.593, 20.446], [-1.93, 2.909, 20.395]]}}], "notes_on_the_results": {"notes": ["in cells 1 and 3 the two interfaces together are rich in the semiconductor's anions, as the search could choose among a face's endings and add atoms; a real contact with fewer to draw on could have another barrier", "the chemical potentials given are in the middle of the range that the two crystals allow; the search could add or remove atoms at those, as if from a reservoir, and the interface energy includes what that gained; had the two crystals been their only source, with pure elements left over, the same cells would give about 0.5 J/m², or less if those elements reacted in turn", "in 2 of its 3 cells the two crystals have mixed, so the interface isn't abrupt: the barrier there is that of the mixed layer found, and not of the contact's own crystal and face, and the interface energy includes the heat of that reaction, as far as this thin cell and short search let it go"]}, "run_times": ["structure search with the learned potential PET-MAD, 4 runs (123 to 156 atoms): 549 to 825 s each on 16 vCPUs (AMD EPYC, Intel Xeon).", "r²SCAN relaxation in our DFT code, 3 runs (123 to 156 atoms): 220 to 824 s each on 16 vCPUs (AMD EPYC).", "r²SCAN single point in our DFT code (123 atoms): 682 s on 16 vCPUs (AMD EPYC).", "r²SCAN single point in our DFT code (156 atoms): 165 s on 60 vCPUs (AMD EPYC).", "r²SCAN single point in our DFT code (124 atoms): 84 s on 16 vCPUs (AMD EPYC)."]}